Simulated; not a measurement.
{"material": "amorphous In₅₆Si₂₅Sn₁₁Zn₈ oxide", "nominal_atomic_percent": {"In": 21.21, "O": 62.12, "Si": 9.47, "Sn": 4.17, "Zn": 3.03}, "how_its_cells_were_made": "The learned potential PET-MAD-S 1.6 cooled 6 melts of about 102 atoms (starting temperature 3400 to 3800 K) at 75 to 84 K/ps, with its pressure corrected to DFT's, to 45% of their starting temperature, and then to 300 K in a few ps. VASP, in r²SCAN+rVV10 without spin, then relaxed each glass's atoms and volume at 0 K. Springs kept the hot anions from pairing. So fast a quench leaves more disorder than a real glass has, and the composition may really crystallise or unmix.", "cell": "Number 5 of 6. One cell's values scatter about the glass's.", "atoms_in_the_cell": {"In": 20, "O": 61, "Si": 10, "Sn": 4, "Zn": 3}, "structure": {"method": "A learned potential's quench, last relaxed in r²SCAN+rVV10 by our DFT code.", "cubic_cell_side_angstrom": 10.858, "positions_angstrom": {"In": [[0.77, 1.95, 4.13], [9.48, 2.27, 6.66], [1.58, 4.0, 1.23], [1.75, 0.16, 1.36], [8.1, 6.42, 0.5], [8.26, 8.79, 6.01], [9.37, 1.78, 1.76], [2.66, 5.98, 4.25], [0.56, 7.05, 7.02], [8.11, 3.58, 9.25], [7.37, 4.35, 5.78], [1.11, 9.61, 9.27], [2.92, 6.44, 10.1], [7.97, 6.59, 8.19], [5.77, 5.23, 3.19], [3.67, 10.64, 4.61], [9.78, 9.57, 2.87], [6.75, 1.22, 4.42], [3.64, 8.15, 7.15], [4.11, 2.93, 5.96]], "O": [[0.48, 0.45, 10.45], [8.16, 2.56, 5.07], [8.24, 9.96, 8.34], [0.79, 6.09, 3.44], [2.15, 2.67, 7.34], [5.34, 3.83, 1.62], [0.55, 9.5, 7.22], [9.64, 5.99, 1.86], [6.73, 7.61, 6.84], [7.73, 5.35, 4.07], [10.05, 8.76, 9.91], [8.7, 4.24, 7.36], [2.63, 2.05, 1.41], [10.74, 3.25, 2.58], [3.12, 4.44, 10.5], [9.44, 2.37, 10.59], [2.29, 9.41, 0.17], [1.04, 2.99, 10.15], [10.06, 9.23, 4.93], [4.99, 10.28, 10.76], [10.53, 0.8, 5.57], [2.65, 4.45, 5.67], [3.41, 9.62, 8.6], [5.49, 5.05, 6.3], [5.89, 9.22, 2.05], [10.55, 1.67, 8.27], [2.84, 1.85, 4.25], [3.23, 10.07, 2.6], [1.67, 10.28, 4.89], [0.91, 5.06, 7.64], [2.23, 7.3, 5.9], [4.16, 7.11, 0.67], [4.46, 3.64, 8.09], [4.56, 6.69, 3.94], [6.51, 5.16, 8.74], [3.55, 1.2, 9.5], [9.43, 7.3, 6.92], [2.96, 4.39, 2.77], [5.3, 3.39, 4.22], [8.06, 0.32, 2.72], [5.74, 0.03, 8.34], [5.41, 1.05, 2.7], [1.07, 6.1, 0.71], [8.41, 8.45, 1.81], [4.58, 9.12, 5.65], [7.83, 3.09, 2.32], [9.24, 5.73, 9.69], [7.7, 1.79, 8.01], [6.61, 1.91, 0.25], [6.61, 6.7, 1.95], [7.41, 4.41, 0.16], [0.31, 8.32, 2.01], [8.1, 10.45, 0.03], [4.14, 6.38, 8.27], [1.46, 7.47, 8.98], [0.22, 3.41, 5.61], [7.2, 8.35, 4.16], [0.04, 0.5, 2.55], [7.46, 10.77, 6.13], [5.01, 1.1, 5.67], [7.57, 7.94, 9.91]], "Si": [[0.25, 6.72, 2.07], [7.04, 8.14, 2.58], [1.39, 3.96, 6.6], [5.14, 5.13, 7.89], [8.51, 9.29, 9.84], [10.78, 1.84, 9.81], [6.77, 3.27, 1.1], [7.22, 0.27, 7.73], [4.43, 10.74, 9.25], [0.34, 10.16, 5.74]], "Sn": [[2.87, 2.99, 9.2], [3.99, 8.95, 1.17], [6.56, 0.14, 1.2], [4.03, 2.64, 2.74]], "Zn": [[5.67, 7.58, 5.22], [10.75, 6.82, 10.0], [9.2, 4.53, 3.1]]}}, "density": {"method": "The volume that VASP's r²SCAN+rVV10 gave after the learned potential's quench.", "known_error": "It was 4% from the measured density (root mean square) in 45 oxide glasses and dense films.", "g_per_cm3": 5.48}, "thermal_conductivity": {"method": "Calculated by the harmonic theory of Allen and Feldman, in r²SCAN+rVV10 without spin, by our plane-wave PAW DFT code. That relaxed the cell's atoms again at its volume, to 0.003 eV/Å, and found its force constants by perturbation theory, at 500 eV and Γ. They were interpolated to 4×4×4 wavevectors, with the long-ranged forces of the Born charges. A mode's diffusivity sums its couplings to the others by the heat flux, and we gave that sum's delta function a Gaussian's standard deviation of 1.2 meV, which is four spacings of the lower half of the modes. The modes have Bose–Einstein statistics, and the structure is frozen at every temperature. Anharmonicity, the long free paths of sound waves, any electrons' heat and a film's interfaces are left out.", "known_error": "It usually reads low, and it failed its check on films. For about 55 bulk oxide glasses at room temperature, it gave a median 0.8 of the measured value, and 0.65 to 1.1 for eight in ten. About a quarter of those were measured as diffusivities, which we multiplied by our own heat capacities. For 19 oxide and nitride films the median was 0.8 too, but that range was 0.5 to 1.6, and it predicted the changes between one laboratory's films no better than assuming none. In–Zn and In–Ga–Zn oxides read 0.45 to 0.75, and no oxide of Hf or Zr could be checked. Other temperatures are nearly unchecked, and the cold values can be much lower still, as Si₃N₄'s was at 100 K.", "at_300_k_w_per_m_k": 0.614, "along_x_y_and_z_at_300_k_w_per_m_k": [0.616, 0.609, 0.617], "by_temperature_w_per_m_k": {"100 K": 0.373, "150 K": 0.472, "200 K": 0.537, "250 K": 0.582, "300 K": 0.614, "400 K": 0.655, "500 K": 0.678, "600 K": 0.692}}, "dielectric_response": {"method": "Perturbation theory in r²SCAN+rVV10 by our DFT code, on a shifted 2×2×2 mesh, with the ions' part from the harmonic modes at Γ. One soft mode can dominate that part in a cell.", "known_error": "These weren't themselves checked against measurements. In 356 oxide cells both constants were a median 2% above those of a method in VASP, whose static constant erred by about 25% against measured oxides. That one was 1.6 to 1.8 times too high for five of nine films with much La or Zr, and only 0.4 to 0.6 of the four highest measured constants, those of Nb₂O₅, SrTa₂O₆, LaLuO₃ and a bismuth borate.", "electronic_dielectric_constant": 3.63, "static_dielectric_constant": 14.2, "mean_born_charges_e": {"In": 3.23, "O": -1.95, "Si": 3.27, "Sn": 3.88, "Zn": 2.11}}, "run_times": ["r²SCAN+rVV10 relaxation, perturbation theory with a field and Allen–Feldman sums in our DFT code (98 atoms): 559 s on 16 vCPUs (AMD EPYC)."]}